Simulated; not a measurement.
{"material": "amorphous SiO₂/largely crystalline HfO₂ with an oxide layer of 75% Ga and 25% Tl", "family": "dipole layers between amorphous silica and largely crystalline hafnia", "design": {"dopant": "Tl", "codopant": "Ga", "share": 75}, "added_cations_1e14_per_cm2": {"Ga": 5.44, "Tl": 1.81}, "method": "Learned potentials made this structure. NEP89 quenched the two films, and PET-MAD relaxed them, and then, with every mass set to 25 u, melted the middle of the stack at 5000 K, held it at 3200 K for 4.5 ps, cooled it to 1400 K in 9 ps and then to 100 K, and relaxed it. r²SCAN at 500 eV (PAW, Γ point, dipole correction) then relaxed it for up to 12 steps, towards 0.12 eV/Å. Atoms tagged 0 stayed where the potentials put them, and those tagged 2 moved as one body. The undoped stacks' and crystalline oxides' values were calculated beforehand in the DFT code, with the same PAW files. A threshold shift is the vacuum step of a blank, which is the same stack with a layer of HfO₂, less this stack's.", "check_against_measurements": "This method missed its check: for six elements, differences between mean shifts were 0.32 V off, where 0.25 was allowed and predicting no change gives 0.44. That supports a large change's direction, and not its size. The other quantities are unchecked. No measured shift was compared for Ga. No measured shift was compared for Tl.", "limits": "There is no silicon channel, gate metal or fixed charge, and the layer was put at the interface by hand. The potentials have no explicit long-range electrostatics. PET-MAD's energies favour large dipoles more than r²SCAN's do, so it probably exaggerates differences between layers. The slab's free faces can set its gap. The melt's height is fixed by an assumed volume for each oxide, which the added thickness mostly repeats.", "note": "This is one small glass. Its step scatters from glass to glass by 0.6 to 1.2 V, depending on the layer, so only the mean of many is a prediction. A state's shares are as the DFT code divides it among the atoms, and another division would give other shares.", "zero_of_the_shifts": "The blank only adds HfO₂ to HfO₂, which should shift nothing, yet its vacuum step lies 0.26 ± 0.05 V from that of the stack with no layer, for an unknown cause. So the zero of these shifts is unsure by about that much, and those from the blank were mostly more negative than the measured ones.", "threshold_shift_of_all_cells_V": {"mean": -0.435, "standard_error": 0.077, "cells": 125, "mean_from_the_stack_with_no_layer": -0.174}, "r2SCAN": {"vacuum_step_hafnia_less_silica_eV": -2.373, "slab_gap_eV": 3.732, "highest_filled_state_shares": {"Si": 0.02, "O": 0.63, "Hf": 0.02, "Ga": 0.01, "Tl": 0.32}, "lowest_empty_state_shares": {"Si": 0.01, "O": 0.48, "Hf": 0.33, "Ga": 0.12, "Tl": 0.06}, "threshold_shift_V": 0.52, "largest_force_left_eV_per_angstrom": 0.103, "dopants": {"Ga": {"effective_coordination_number": 4.15, "oxygen_bond_angstrom": 1.878, "share_of_its_oxygens_on_Si": 0.45, "share_of_its_oxygens_on_Hf": 0.5}, "Tl": {"effective_coordination_number": 4.43, "oxygen_bond_angstrom": 2.762, "share_of_its_oxygens_on_Si": 0.64, "share_of_its_oxygens_on_Hf": 0.45}}, "Si_O_Si_bridges": 42, "oxygens_on_one_Si": 12, "O_O_bonds": 0}, "structure_from_the_learned_potentials": {"cell_angstrom": [10.5, 10.5, 29.0], "elements": "Si Si Si O O O O O Si O O O O O O O O O Si O Si O O O Si O O O O O Si O Si O O Si Si O Si Si Si O O O Si O O O Si O O Si O Si Si O O O O O O O O Si O O O Si Si O Si Si Hf O O Hf Hf O Hf O O O O O O Hf O Hf O Hf Hf O O Hf Hf O O O O Hf O O Hf O O O O Hf Hf Hf O Hf O O O O O Hf O O O O O Hf O Hf Hf O Hf O O O Hf O Hf O O O O O Hf O O O Ga Ga Tl Ga O O O Ga Ga O O O O Ga O O O Tl", "tags": "101000110010010110110100101010110101100011110110011011010001100101011000122122212221121222221212122211121121112211112121112121221111222221211121111111111111111111", "positions_angstrom": [[2.15, 8.686, 13.025], [5.356, 6.507, 6.08], [5.601, 1.478, 9.328], [4.18, 5.397, 5.919], [1.628, 4.806, 5.847], [1.114, 8.47, 8.014], [4.892, 1.797, 10.776], [2.934, 2.376, 15.556], [8.049, 5.33, 6.292], [6.78, 2.412, 8.744], [6.808, 1.315, 12.455], [6.089, 2.103, 6.228], [2.906, 4.525, 8.143], [9.212, 2.026, 16.796], [0.042, 10.028, 6.215], [6.59, 6.535, 19.88], [8.745, 7.499, 14.573], [6.75, 5.894, 5.486], [3.252, 5.478, 9.444], [3.053, 8.276, 11.701], [1.043, 8.726, 6.422], [5.273, 8.133, 10.07], [2.514, 9.02, 5.862], [9.442, 9.755, 8.548], [0.539, 1.739, 9.714], [4.476, 9.098, 7.766], [0.726, 7.993, 13.57], [7.927, 3.803, 6.8], [0.541, 2.127, 14.623], [8.487, 1.21, 6.997], [9.677, 4.094, 10.982], [0.148, 3.246, 9.989], [0.017, 8.71, 9.172], [2.068, 5.016, 10.468], [3.513, 2.834, 6.206], [1.905, 2.985, 14.417], [7.324, 2.872, 12.724], [0.571, 7.324, 5.761], [4.574, 1.642, 6.579], [4.758, 7.742, 8.6], [5.818, 0.582, 11.437], [6.472, 7.052, 16.176], [6.39, 0.164, 9.951], [5.163, 9.769, 12.131], [0.358, 5.767, 6.2], [1.971, 1.072, 10.234], [0.803, 9.103, 10.522], [5.62, 6.753, 7.662], [9.351, 6.058, 8.726], [2.201, 3.218, 12.79], [8.93, 5.069, 9.927], [4.083, 9.208, 6.185], [4.593, 5.252, 10.343], [1.813, 4.686, 12.045], [9.804, 0.37, 7.419], [9.677, 7.405, 9.529], [4.896, 7.964, 5.461], [0.142, 5.61, 7.821], [4.504, 1.344, 8.184], [7.915, 2.628, 14.198], [2.813, 5.78, 12.732], [0.369, 1.413, 8.124], [4.37, 0.25, 5.761], [10.194, 8.234, 14.839], [9.456, 5.36, 5.465], [10.218, 0.877, 10.9], [3.315, 7.041, 8.766], [1.106, 0.042, 11.198], [4.692, 8.273, 11.574], [8.207, 6.273, 7.612], [3.06, 4.377, 6.52], [7.349, 2.369, 7.208], [8.096, 10.346, 19.497], [9.946, 5.334, 23.483], [6.449, 8.141, 23.538], [3.018, 7.657, 18.218], [1.199, 9.292, 23.107], [9.948, 0.084, 23.484], [8.196, 4.042, 23.112], [1.768, 4.566, 14.819], [1.198, 7.822, 21.717], [1.196, 5.298, 21.525], [2.946, 5.334, 23.479], [4.422, 3.879, 17.466], [8.23, 8.98, 17.895], [2.948, 1.458, 22.009], [2.851, 1.215, 19.76], [8.2, 9.291, 23.112], [6.444, 2.892, 23.539], [6.447, 1.455, 22.014], [1.197, 4.042, 23.107], [8.195, 2.571, 21.726], [9.989, 9.248, 19.727], [2.948, 6.708, 22.009], [8.141, 5.114, 19.476], [4.706, 0.048, 21.526], [0.086, 7.351, 16.176], [2.948, 8.144, 23.534], [4.703, 5.298, 21.527], [4.698, 4.042, 23.109], [9.574, 4.902, 15.735], [2.942, 3.79, 19.504], [6.478, 7.76, 18.208], [8.198, 7.821, 21.723], [2.861, 6.49, 16.272], [8.385, 6.397, 17.848], [8.197, 5.295, 21.529], [4.708, 10.396, 19.331], [9.996, 7.819, 18.325], [3.02, 2.442, 17.744], [4.7, 7.822, 21.721], [9.945, 1.456, 22.012], [3.025, 9.164, 19.671], [1.094, 1.111, 17.602], [7.125, 4.509, 16.173], [1.174, 3.774, 17.604], [8.197, 0.046, 21.529], [5.301, 5.265, 16.25], [6.447, 5.332, 23.486], [9.878, 1.239, 19.709], [6.181, 3.987, 12.573], [4.719, 8.811, 17.82], [1.196, 0.047, 21.525], [0.953, 5.443, 16.329], [9.951, 8.144, 23.535], [1.292, 10.306, 19.38], [4.701, 9.292, 23.11], [1.195, 2.571, 21.718], [1.247, 4.913, 19.518], [6.417, 9.178, 19.668], [4.851, 6.309, 18.043], [9.891, 6.494, 19.934], [6.449, 6.706, 22.013], [4.698, 2.573, 21.72], [9.947, 6.707, 22.011], [6.448, 0.082, 23.488], [2.949, 0.085, 23.478], [9.848, 3.952, 19.34], [2.946, 2.894, 23.533], [3.158, 8.365, 14.255], [4.728, 4.835, 19.43], [2.988, 6.377, 19.857], [9.948, 2.894, 23.536], [6.521, 1.125, 19.829], [10.246, 2.446, 18.306], [5.029, 5.325, 12.164], [6.828, 8.964, 14.336], [0.08, 0.93, 15.9], [8.552, 3.231, 11.719], [10.118, 9.796, 15.277], [1.707, 10.238, 12.679], [8.189, 6.225, 15.906], [8.526, 3.364, 15.657], [0.17, 4.784, 12.099], [4.712, 5.392, 14.417], [6.531, 4.005, 19.336], [1.299, 8.843, 17.937], [3.236, 6.487, 14.414], [5.38, 7.13, 12.484], [1.145, 6.347, 18.176], [4.353, 0.998, 17.684], [4.314, 0.26, 15.241]]}, "structure_after_r2SCAN": {"cell_angstrom": [10.5, 10.5, 29.0], "elements": "Si Si Si O O O O O Si O O O O O O O O O Si O Si O O O Si O O O O O Si O Si O O Si Si O Si Si Si O O O Si O O O Si O O Si O Si Si O O O O O O O O Si O O O Si Si O Si Si Hf O O Hf Hf O Hf O O O O O O Hf O Hf O Hf Hf O O Hf Hf O O O O Hf O O Hf O O O O Hf Hf Hf O Hf O O O O O Hf O O O O O Hf O Hf Hf O Hf O O O Hf O Hf O O O O O Hf O O O Ga Ga Tl Ga O O O Ga Ga O O O O Ga O O O Tl", "tags": "101000110010010110110100101010110101100011110110011011010001100101011000122122212221121222221212122211121121112211112121112121221111222221211121111111111111111111", "positions_angstrom": [[2.181, 8.802, 12.804], [5.356, 6.507, 6.08], [5.618, 1.45, 9.316], [4.18, 5.397, 5.919], [1.628, 4.806, 5.847], [1.114, 8.47, 8.014], [4.962, 1.728, 10.803], [3.14, 2.598, 15.33], [8.049, 5.33, 6.292], [6.78, 2.412, 8.744], [6.924, 1.244, 12.433], [6.089, 2.103, 6.228], [2.906, 4.525, 8.143], [9.391, 2.371, 16.547], [0.042, 10.028, 6.215], [6.708, 6.836, 19.584], [8.737, 7.891, 14.4], [6.75, 5.894, 5.486], [3.208, 5.504, 9.437], [3.157, 8.356, 11.545], [1.043, 8.726, 6.422], [5.374, 8.099, 10.032], [2.514, 9.02, 5.862], [9.442, 9.755, 8.548], [0.621, 1.838, 9.65], [4.476, 9.098, 7.766], [0.648, 8.402, 13.29], [7.927, 3.803, 6.8], [0.835, 2.102, 14.256], [8.487, 1.21, 6.997], [9.667, 4.062, 10.866], [0.238, 3.355, 9.87], [0.017, 8.71, 9.172], [1.95, 5.307, 10.439], [3.513, 2.834, 6.206], [2.079, 3.133, 14.188], [7.471, 2.8, 12.616], [0.571, 7.324, 5.761], [4.574, 1.642, 6.579], [4.758, 7.742, 8.6], [5.926, 0.516, 11.399], [6.457, 7.316, 15.876], [6.45, 0.135, 9.893], [5.34, 9.705, 12.14], [0.358, 5.767, 6.2], [2.069, 1.17, 10.087], [0.838, 9.19, 10.483], [5.62, 6.753, 7.662], [9.351, 6.058, 8.726], [2.382, 3.577, 12.61], [8.866, 5.047, 9.877], [4.083, 9.208, 6.185], [4.49, 5.164, 10.4], [1.661, 4.968, 11.997], [9.804, 0.37, 7.419], [9.703, 7.392, 9.554], [4.896, 7.964, 5.461], [0.142, 5.61, 7.821], [4.504, 1.344, 8.184], [8.156, 2.622, 14.068], [2.138, 6.27, 12.81], [0.369, 1.413, 8.124], [4.37, 0.25, 5.761], [10.225, 8.54, 14.608], [9.456, 5.36, 5.465], [10.343, 1.0, 10.868], [3.315, 7.041, 8.766], [1.229, 0.15, 11.075], [4.789, 8.264, 11.527], [8.207, 6.273, 7.612], [3.06, 4.377, 6.52], [7.349, 2.369, 7.208], [8.224, 10.669, 19.193], [10.095, 5.675, 23.185], [6.598, 8.482, 23.24], [3.144, 7.943, 17.947], [1.349, 9.633, 22.809], [10.097, 0.425, 23.186], [8.346, 4.383, 22.814], [1.699, 4.597, 14.724], [1.347, 8.163, 21.419], [1.345, 5.639, 21.227], [3.096, 5.676, 23.18], [4.642, 4.15, 17.204], [8.337, 9.303, 17.576], [3.097, 1.8, 21.71], [2.998, 1.526, 19.467], [8.349, 9.632, 22.813], [6.594, 3.233, 23.241], [6.596, 1.796, 21.716], [1.346, 4.383, 22.808], [8.344, 2.912, 21.427], [10.118, 9.596, 19.383], [3.098, 7.05, 21.71], [8.326, 5.464, 19.181], [4.855, 0.389, 21.228], [0.246, 7.638, 15.872], [3.098, 8.486, 23.236], [4.852, 5.64, 21.229], [4.847, 4.383, 22.811], [9.606, 5.21, 15.511], [3.164, 4.104, 19.23], [6.584, 8.046, 17.891], [8.348, 8.162, 21.424], [3.046, 6.603, 16.019], [8.466, 6.716, 17.517], [8.346, 5.636, 21.23], [4.853, 10.683, 19.045], [10.12, 8.143, 18.0], [3.232, 2.718, 17.459], [4.85, 8.164, 21.422], [10.095, 1.797, 21.713], [3.162, 9.462, 19.39], [1.242, 1.386, 17.333], [7.125, 4.804, 15.729], [1.344, 4.039, 17.401], [8.346, 0.387, 21.231], [5.276, 5.557, 15.918], [6.596, 5.673, 23.188], [10.037, 1.587, 19.45], [6.36, 3.944, 12.53], [4.831, 9.101, 17.532], [1.345, 0.389, 21.226], [1.014, 5.7, 16.082], [10.1, 8.485, 23.236], [1.439, 10.611, 19.083], [4.851, 9.633, 22.811], [1.345, 2.912, 21.419], [1.476, 5.203, 19.241], [6.563, 9.48, 19.36], [4.963, 6.594, 17.774], [9.974, 6.885, 19.632], [6.598, 7.047, 21.714], [4.848, 2.914, 21.421], [10.096, 7.048, 21.712], [6.597, 0.423, 23.189], [3.098, 0.426, 23.179], [10.013, 4.307, 19.081], [3.095, 3.236, 23.234], [3.123, 8.53, 14.098], [4.957, 5.134, 19.147], [3.107, 6.695, 19.582], [10.097, 3.235, 23.238], [6.666, 1.44, 19.543], [10.423, 2.783, 18.054], [5.191, 5.242, 12.107], [7.4, 10.045, 14.679], [0.21, 1.208, 15.671], [8.597, 3.064, 11.499], [10.086, 10.079, 15.151], [1.958, 10.405, 12.489], [8.174, 6.524, 15.575], [8.572, 3.663, 15.425], [0.037, 4.765, 12.049], [4.556, 5.333, 14.074], [6.749, 4.311, 19.022], [1.449, 9.134, 17.646], [3.282, 6.684, 14.138], [5.351, 7.063, 12.426], [1.257, 6.637, 17.905], [4.563, 1.285, 17.414], [4.28, 0.322, 14.941]]}, "run_times": ["melt and quench of 2 cells with the learned potential PET-MAD, 64 runs (162 atoms): 3,101 to 7,456 s each on 4 vCPUs (AMD EPYC, Intel Xeon).", "r²SCAN relaxation, 126 runs (162 atoms): 112 to 1,014 s each on 16 vCPUs (AMD EPYC, Intel Xeon).", "HSE06 single point, 4 runs (162 atoms): 435 to 557 s each on 16 vCPUs (AMD EPYC)."]}